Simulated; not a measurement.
{"defect": "a vacancy of Si", "place": "3.1 Å into the Si from interface 1, the upper (001) face of Si under HfSiO₄", "stack": "HfSiO₄ on Si(001)", "series": ["the Si vacancy in a stack of HfSiO₄ on Si(001), by its depth at interface 1, the upper (001) face of Si under HfSiO₄"], "model": "The clean cell has 234 atoms and is 10.9 × 10.9 Å in the plane. It repeats 17 Å of Si and 16 Å of amorphous HfSiO₄, with no vacuum. The cell is a periodic stack of 17 Å of Si(001), at its own r²SCAN lattice in the plane, and 16 Å of amorphous HfSiO₄, of about 5.5 g/cm³. The channel's two faces have 24 Si–O and 4 Si–H bonds, and 2 Si–Si between their own atoms. The film has just enough oxygen to close every shell. The learned potentials NEP89 and PET-MAD melted the film and cooled it over about 160 ps, with restraints that kept the faces' chosen bonds, the layers and a small dipole, and kept it from crystallising. It was chosen from several such quenches for a clean gap and a weak field in the channel, in r²SCAN. r²SCAN made and undid 24 defects in it, to let it settle, and relaxed its atoms and its period. A real interface has many local structures, and this is only one model.", "method": "Plane-wave PAW DFT in our DFT code, with waves that fade out about a cutoff of 510 eV and end at 561, the one k-point (¼, ¼, ¼) and 0.01 eV of Gaussian smearing. The meta-GGA r²SCAN and the screened hybrid HSE06 each relaxed all the atoms, at a fixed lattice. The learned potential PET-MAD, which knows no charge, relaxed 70 starts near this site and proposed 25 forms. Rough neutral single points, and then the relaxed states' orbitals, suggested which charges could be stable with the Fermi level between about -0.3 and 1.4 eV on HSE06's scale below. No charge past ±4 was tried, nor past ±2 in a cell that differs from the clean one only by an O atom or an added H. r²SCAN relaxed the likeliest forms, and some that were built by rule, with the charge +2, +1, 0, −1, −2, −3 or −4. In each charge that it held, it also relaxed any new form among the lowest two that another learned potential found from those forms and 32 or more distortions. That search had two rounds, whose starts and forms are counted together, repeats included. The second had more and other distortions, and handed up to twice as many forms to r²SCAN. HSE06 relaxed the lowest of them and further starts, with the charge 0, −1 or −2. Each charge's lowest state was then solved again, in every functional, with a free spin and a search for lower electronic states. A charge counts only if it stays at the defect. Its periodic images are removed by this study's own solution of Komsa and Pasquarello's model, with a Gaussian charge and a fitted dipole between layers of calculated permittivity, lined up at the far atoms. As a check, HSE06 relaxed each state again in a cell of twice the area, without that search. A layer's band edges are calculated apart, in the same functional on a k-mesh, and lined up by the potential at its inner atoms. They are the bulk material's, and lack a thin layer's confinement, though a monolayer's are those of the lone sheet. A crystal's have r²SCAN's shift from spin–orbit coupling, which nothing else has, and a glass's lie in the tails of its bands. No energy has vibrations or temperature.", "known_errors": "Against 10 measured levels of dangling bonds at Si and SiC under SiO₂, HSE06 was 0.58 eV off on average (28% of the gap). That failed our check, as it did no better between like cases than predicting no change. On Si its +1/0 levels were on average 0.31 eV too low (28%), and its 0/−1 levels 0.13 eV too high (12%). On SiC those of a C adatom over a second-layer C, which may not be the measured centre, were 2.01 eV too high (62%). Against 46 measured levels of main-group defects in bulk crystals, placed in the middle of such stacks' channels, HSE06 gave a value for 43, and was 0.13 eV off on average (7% of the gap). That missed our marks, but beat predicting no change between like cases. Against 24 measured levels of transition metals placed likewise, HSE06 was 0.18 eV off on average (13% of the gap). That passed our check. Against 9 measured levels in insulators, which are less surely assigned, HSE06 gave a value for 7, and was 0.54 eV off on average (8% of the insulator's calculated gap), mostly too low. That missed our marks, but beat predicting no change between like cases. Against 36 measured valence offsets at insulators, HSE06 was 0.73 eV off on average (36% of their size), mostly too low. That missed our marks, but beat predicting no change between like cases. HSE06's isotropic hyperfine couplings were a median of 22% from 9 measured ones. That missed our marks, but beat predicting no change between like cases. A 4×4 k-mesh moved r²SCAN's formation energies of seven defects by up to 0.03 eV (about 1%) in a stack on Si that is 12 Å wide, and a Si vacancy's by 0.18 eV (about 5%) in one of 11 Å. The search for forms had one round unless the method says two, and it can miss a lower one, above all in a glass. After one round, a harder search put some charge over 0.1 eV lower in r²SCAN in 18 of 70 random defects, by 0.55 eV on average (19% of those formation energies) and up to 1.3. After two, a third round did so in 8 of 50 others, by 0.47 eV on average (23% of those formation energies) and up to 1.0. A state with fewer than two unpaired electrons had our DFT code's light search for lower electronic states, and its standard one lowered none of 180 such states. In 139 defects, VASP's r²SCAN levels on the same structures differed by 0.02 eV on average (0.8% of the first layer's HSE06 gap).", "notes": ["In r²SCAN charge −2 lies 0.35 eV lower, by its relaxation alone, once the defect has moved to a site nearby, which isn't counted here.", "In HSE06 these atoms have left their sites in the clean stack, by up to 2.2 Å: in charge 0 and −1, Si92 and Si103. The energies and levels of such a charge include that rearrangement.", "In HSE06's charge 0 and −1 one of the stack's own H atoms has left its bond (Si103–H114), which makes another defect. Its energy and levels include that reaction.", "At a level outside the gap of Si, one of the two charges would in time give its carrier to those bands. It stays at the defect here, since this thin cell's gap is wider or its own atoms hold it."], "conventions": "Edges, levels and orbitals count from each functional's own valence edge of Si, where that layer comes nearest to the defect. A formation energy has the Fermi level there, and exchanges atoms with Si. A solid element has its r²SCAN structure, a dense k-mesh, and no spin unless it's Cr, Mn, Fe, Co or Ni. Atoms keep their numbers in the clean stack. The near atoms' places count from the defect's centre, with z across the layers. Each is at its periodic image nearest that, so a bond may cross the cell's edge. An IAO charge is an atom's charge in our DFT code's intrinsic atomic orbitals. A distortion includes any shift of whole layers against each other, which so small a cell can exaggerate.", "the_site_in_the_clean_stack_in_HSE06": {"atoms": [{"atom": "Si87", "bonds_angstrom": ["Si 2.351", "Si 2.360", "Si 2.375", "Si 2.400"], "bond_angles_degrees": [103.2, 107.5, 107.9, 111.6, 111.7, 114.9], "iao_charge": -0.01}], "distances_between_its_neighbours_angstrom": [3.73, 3.81, 3.83, 3.9, 3.95, 4.0]}, "band_edges_eV": {"HSE06": {"Si": {"valence": 0.0, "conduction": 1.13}, "amorphous HfSiO₄": {"valence": -2.79, "conduction": 3.11}}, "HISS": {"Si": {"valence": 0.0, "conduction": 1.41}, "amorphous HfSiO₄": {"valence": -3.2, "conduction": 3.54}}, "TASK": {"Si": {"valence": 0.0, "conduction": 1.0}, "amorphous HfSiO₄": {"valence": -2.54, "conduction": 3.18}}, "r²SCAN": {"Si": {"valence": 0.0, "conduction": 0.76}, "amorphous HfSiO₄": {"valence": -2.24, "conduction": 2.51}}, "G₀W₀ from HSE06, in the bulk crystal, on HSE06's scale, with no like correction to the defect's levels": {"known_error": "G₀W₀'s edges aren't shown to be better than the hybrids'. It has no vertex terms or vibrations, its gap of Si is 1.41 eV, or 26% over the 1.12 measured at room temperature, and a start from r²SCAN made seven crystals' gaps 6 to 15% narrower.", "Si": {"valence": -0.55, "conduction": 0.86}}}, "lowest held charges as the Fermi level rises through the gap of Si": {"HSE06": ["0"], "HISS": ["0"], "TASK": ["0"], "r²SCAN": ["0"]}, "charge_transition_levels": [{"charges": "0/−1", "eV": {"HSE06": 1.36, "HISS": 1.7, "TASK": 1.23, "r²SCAN": 1.03}, "against Si": {"over the conduction edge": ["HSE06", "HISS", "TASK", "r²SCAN"]}, "in_HSE06": {"both_charges_can_be_the_lowest": true, "mass_weighted_distortion_angstrom_root_u": 2.8, "that without the shift of the whole Si against the rest": 2.0, "from the edges of Si, eV": {"over_valence": 1.36, "under_conduction": -0.23}, "from the edges of amorphous HfSiO₄, eV": {"over_valence": 4.14, "under_conduction": 1.75}, "at the fixed atoms of charge −1": {"vertical_level_eV": 1.21, "relaxation_energy_eV": 0.15}, "eV in a cell of twice the area": 1.48}}], "U = E(q+1) + E(q−1) − 2E(q), in eV, by q": {"−1": {"r²SCAN": 0.51}}, "charge_states": [{"charge": "0", "formation_energy_eV": {"HSE06": 2.4, "HISS": 2.61, "r²SCAN": 2.36}, "in_HSE06": {"net_spin_moment_mu_B": 0, "atoms": [{"atom": "Si76", "bonds_angstrom": {"Si68": 2.342, "Si82": 2.349, "Si69": 2.385, "Si92": 2.416}, "bond_angles_degrees": [93.3, 103.1, 109.2, 109.7, 115.5, 125.1], "iao_charge": 0.01, "iao_charge_in_the_clean_stack": 0.0}, {"atom": "Si92", "bonds_angstrom": {"Si103": 2.283, "Si79": 2.373, "Si76": 2.416, "Si84": 2.522}, "bond_angles_degrees": [103.8, 108.1, 108.3, 110.4, 111.1, 114.6], "iao_charge": 0.0, "iao_charge_in_the_clean_stack": -0.09}, {"atom": "Si79", "bonds_angstrom": {"Si71": 2.315, "Si88": 2.343, "Si92": 2.373, "Si72": 2.395}, "bond_angles_degrees": [94.4, 105.0, 110.3, 110.9, 112.8, 123.4], "iao_charge": 0.0, "iao_charge_in_the_clean_stack": 0.01}, {"atom": "Si95", "bonds_angstrom": {"Si101": 2.332, "Si104": 2.344, "Si86": 2.404, "Si103": 2.429}, "bond_angles_degrees": [60.0, 88.1, 116.8, 121.0, 122.0, 128.1], "iao_charge": -0.17, "iao_charge_in_the_clean_stack": -0.12}, {"atom": "Si100", "bonds_angstrom": {"O111": 1.627, "O105": 1.732, "Si103": 2.406, "Si91": 2.46}, "bond_angles_degrees": [93.3, 94.3, 104.1, 114.0, 119.4, 127.5], "iao_charge": 0.99, "iao_charge_in_the_clean_stack": 1.0}, {"atom": "Si93", "bonds_angstrom": {"H114": 1.495, "Si88": 2.369, "Si85": 2.384, "Si102": 2.416}, "bond_angles_degrees": [100.9, 103.7, 106.4, 108.1, 113.8, 122.5], "iao_charge": 0.0, "iao_charge_in_the_clean_stack": -0.1}, {"atom": "Si103", "bonds_angstrom": {"Si92": 2.283, "Si104": 2.387, "Si100": 2.406, "Si95": 2.429}, "bond_angles_degrees": [58.3, 100.4, 105.7, 115.1, 129.1, 130.5], "iao_charge": -0.14, "iao_charge_in_the_clean_stack": 0.06}, {"atom": "H114", "bonds_angstrom": {"Si93": 1.495}, "iao_charge": -0.07, "iao_charge_in_the_clean_stack": -0.05}], "distances_across_the_defect_angstrom": {"Si92–Si79": 2.37, "Si76–Si92": 2.42, "Si76–Si79": 3.77, "Si92–Si95": 3.98, "Si76–Si95": 4.45, "Si79–Si95": 4.69}, "new_bonds_angstrom": {"Si76–Si92": 2.42, "Si79–Si92": 2.37, "Si93–H114": 1.5, "Si95–Si103": 2.43, "Si100–Si103": 2.41}, "broken_bonds_angstrom": {"Si92–Si100": 3.6, "Si93–Si103": 4.3, "Si103–H114": 3.24}, "largest_move_of_a_host_atom_angstrom": {"within 5 Å": 2.23, "beyond": 0.42}, "included_correction_for_periodic_images_eV": 0.0, "near_atoms_angstrom": {"Si92": [-0.7, -0.95, -0.23], "Si103": [0.0, -0.32, 1.85], "Si76": [-1.43, 1.03, -1.41], "Si79": [1.19, -1.68, -1.47], "Si95": [1.51, 1.59, 1.89], "Si100": [-2.07, 0.47, 2.78], "Si104": [2.18, -0.46, 2.81], "Si69": [-0.03, 2.44, -2.72], "Si84": [-2.52, -2.7, -0.24], "Si82": [-2.68, 2.56, -0.14], "Si86": [2.67, 2.6, 0.04], "Si72": [2.63, -0.19, -2.68], "Si88": [2.62, -2.93, -0.1], "Si68": [-2.86, -0.17, -2.82], "Si101": [-0.21, 2.83, 2.86], "Si71": [-0.05, -2.99, -2.92], "H114": [0.59, -3.48, 2.27], "Si91": [-3.89, 1.17, 1.28], "O105": [-1.33, 1.78, 3.65], "Si93": [1.46, -4.34, 1.41], "O111": [-2.84, -0.09, 4.1], "Si85": [-0.01, 5.3, 0.01], "Si102": [3.3, -5.35, 2.6]}}, "change of HSE06's formation energy in a cell of twice the area, eV": 0.0, "higher_forms_without_the_electronic_search": {"r²SCAN": [{"eV_higher": 1.14, "net_spin_moment_mu_B": 2}, {"eV_higher": 1.69, "net_spin_moment_mu_B": 0, "new_bonds_angstrom": {"Si76–Si92": 2.54, "Si79–Si104": 2.41, "Si92–Si104": 2.3, "Si103–O115": 1.67}, "broken_bonds_angstrom": {"Si92–Si103": 3.65, "Si96–Si104": 3.24, "Si104–O115": 3.59}}]}}, {"charge": "−1", "formation_energy_eV": {"HSE06": 3.76, "HISS": 4.31, "r²SCAN": 3.39}, "in_HSE06": {"net_spin_moment_mu_B": 1, "atoms": [{"atom": "Si76", "bonds_angstrom": {"Si82": 2.338, "Si68": 2.344, "Si69": 2.369, "Si92": 2.408}, "bond_angles_degrees": [90.9, 104.0, 108.8, 110.1, 116.2, 125.4], "iao_charge": -0.02, "iao_charge_in_the_clean_stack": 0.0}, {"atom": "Si92", "bonds_angstrom": {"Si103": 2.284, "Si79": 2.363, "Si76": 2.408, "Si84": 2.519}, "bond_angles_degrees": [105.3, 107.3, 107.6, 109.5, 112.9, 113.9], "iao_charge": -0.04, "iao_charge_in_the_clean_stack": -0.09}, {"atom": "Si79", "bonds_angstrom": {"Si71": 2.317, "Si88": 2.332, "Si92": 2.363, "Si72": 2.378}, "bond_angles_degrees": [91.8, 106.0, 111.3, 111.7, 111.8, 123.6], "iao_charge": -0.02, "iao_charge_in_the_clean_stack": 0.01}, {"atom": "Si95", "bonds_angstrom": {"Si101": 2.323, "Si104": 2.337, "Si86": 2.396, "Si103": 2.426}, "bond_angles_degrees": [60.0, 88.3, 116.8, 120.9, 122.0, 128.5], "iao_charge": -0.18, "iao_charge_in_the_clean_stack": -0.12}, {"atom": "Si100", "bonds_angstrom": {"O111": 1.644, "O105": 1.75, "Si103": 2.402, "Si91": 2.451}, "bond_angles_degrees": [91.0, 93.9, 104.8, 112.9, 119.5, 128.8], "iao_charge": 0.94, "iao_charge_in_the_clean_stack": 1.0}, {"atom": "Si93", "bonds_angstrom": {"H114": 1.496, "Si88": 2.373, "Si85": 2.379, "Si102": 2.409}, "bond_angles_degrees": [100.9, 104.5, 106.6, 108.2, 113.6, 121.9], "iao_charge": 0.0, "iao_charge_in_the_clean_stack": -0.1}, {"atom": "Si103", "bonds_angstrom": {"Si92": 2.284, "Si104": 2.385, "Si100": 2.402, "Si95": 2.426}, "bond_angles_degrees": [58.1, 101.1, 105.9, 113.9, 128.9, 130.1], "iao_charge": -0.14, "iao_charge_in_the_clean_stack": 0.06}, {"atom": "H114", "bonds_angstrom": {"Si93": 1.496}, "iao_charge": -0.07, "iao_charge_in_the_clean_stack": -0.05}], "distances_across_the_defect_angstrom": {"Si92–Si79": 2.36, "Si76–Si92": 2.41, "Si76–Si79": 3.79, "Si92–Si95": 3.95, "Si76–Si95": 4.4, "Si79–Si95": 4.64}, "new_bonds_angstrom": {"Si76–Si92": 2.41, "Si79–Si92": 2.36, "Si93–H114": 1.5, "Si95–Si103": 2.43, "Si100–Si103": 2.4}, "broken_bonds_angstrom": {"Si92–Si100": 3.62, "Si93–Si103": 4.27, "Si103–H114": 3.21}, "largest_move_of_a_host_atom_angstrom": {"within 5 Å": 2.23, "beyond": 0.4}, "hirshfeld_spins": {"Si84": 0.13, "Si92": 0.09, "Si89": 0.07, "Si76": 0.05}, "hyperfine_couplings_MHz": [{"atom": "Si92", "isotope": "Si-29", "isotropic": -311.8, "principal_values": [-324.3, -306.3, -304.9]}, {"atom": "Si89", "isotope": "Si-29", "isotropic": -153.4, "principal_values": [-167.5, -147.5, -145.1]}, {"atom": "Si84", "isotope": "Si-29", "isotropic": -149.7, "principal_values": [-166.9, -145.5, -136.8]}, {"atom": "Si76", "isotope": "Si-29", "isotropic": -93.1, "principal_values": [-99.3, -90.2, -89.8]}], "localised_orbitals": [{"eV": 1.3, "spin": "up", "filling": 1.0, "share_on_the_near_atoms": 0.51, "largest_shares": {"Si84": 0.11, "Si92": 0.09, "Si89": 0.07, "Si76": 0.04}}], "included_correction_for_periodic_images_eV": 0.04, "near_atoms_angstrom": {"Si92": [-0.68, -0.92, -0.3], "Si103": [0.0, -0.33, 1.81], "Si76": [-1.4, 1.09, -1.42], "Si79": [1.24, -1.64, -1.47], "Si95": [1.5, 1.57, 1.86], "Si100": [-2.08, 0.43, 2.76], "Si104": [2.17, -0.47, 2.78], "Si84": [-2.49, -2.66, -0.14], "Si69": [-0.02, 2.49, -2.74], "Si82": [-2.67, 2.58, -0.15], "Si86": [2.67, 2.6, 0.04], "Si72": [2.67, -0.17, -2.69], "Si88": [2.64, -2.91, -0.11], "Si68": [-2.83, -0.15, -2.79], "Si101": [-0.22, 2.81, 2.83], "Si71": [-0.03, -2.96, -2.88], "H114": [0.6, -3.45, 2.26], "O105": [-1.32, 1.74, 3.64], "Si91": [-3.88, 1.19, 1.27], "Si93": [1.46, -4.32, 1.4], "O111": [-2.84, -0.08, 4.12], "Si85": [0.0, 5.31, 0.01], "Si102": [3.29, -5.34, 2.59]}}, "change of HSE06's formation energy in a cell of twice the area, eV": 0.12, "higher_forms_without_the_electronic_search": {"r²SCAN": [{"eV_higher": 0.6, "net_spin_moment_mu_B": 1, "new_bonds_angstrom": {"Si76–Si92": 2.56}}, {"eV_higher": 1.12, "net_spin_moment_mu_B": 1, "new_bonds_angstrom": {"Si76–Si92": 2.53, "Si79–Si104": 2.43, "Si92–Si104": 2.32, "Si103–O115": 1.67}, "broken_bonds_angstrom": {"Si92–Si103": 3.62, "Si96–Si104": 3.1, "Si104–O115": 3.56}}]}}], "HSE06's levels beyond that range, without the electronic search, eV": {"−1/−2": 1.87}, "charges_tried_and_not_held": {"r²SCAN": {"−3": "an electron lay in the stack's own empty states, wholly or in part", "−4": "an electron lay in the stack's own empty states, wholly or in part"}}, "agreement_of_the_functionals": {"formation_energies_of_one_sign": "2 of 2"}, "run_times": ["r²SCAN relaxation in our DFT code, 2 runs (233 to 234 atoms): 97 to 239 s each on 16 vCPUs (AMD EPYC, Intel Xeon 6975P-C).", "search of the defect's forms with the learned potential PET-MAD, 2 runs (233 atoms): 446 to 474 s each on 16 vCPUs (AMD EPYC).", "r²SCAN single point with a search for lower states in our DFT code (234 atoms): 191 s on 16 vCPUs (AMD EPYC).", "r²SCAN rough single points on the proposed forms in our DFT code, 7 runs (233 atoms): 39 to 583 s each on 16 vCPUs (AMD EPYC 9755, Intel Xeon, Intel Xeon 6975P-C).", "r²SCAN relaxation in our DFT code, 73 runs (233 to 234 atoms): 12 to 56 s each on one H100.", "relaxations with a learned potential, and not DFT, 8 runs (233 atoms): 7 to 18 s each on one shared H100.", "r²SCAN single point with a search for lower states in our DFT code, 4 runs (233 atoms): 15 to 22 s each on one H100.", "HSE06 relaxation in our DFT code (234 atoms): 419 s on 16 vCPUs (AMD EPYC).", "HSE06 single point with a search for lower states in our DFT code (234 atoms): 46 s on one H200.", "HSE06 relaxation in our DFT code, 6 runs (233 to 467 atoms): 18 to 90 s each on one H100.", "HSE06 single point with a search for lower states in our DFT code, 3 runs (233 atoms): 47 to 48 s each on one H100.", "HISS single point with a search for lower states in our DFT code, 3 runs (233 to 234 atoms): 61 to 94 s each on one H100.", "TASK single point with a search for lower states in our DFT code, 2 runs (233 atoms): 15 to 17 s each on one H100.", "TASK single point with a search for lower states in our DFT code (234 atoms): 209 s on 16 vCPUs (AMD EPYC).", "HSE06 relaxation in our DFT code (468 atoms): 43 s on one H200."]}